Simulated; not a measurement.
{"formula": "Ba2(PO4)I", "space_group": "P2_1/c", "property": "electric field gradients and quadrupole couplings", "method": {"name": "r²SCAN", "program": "dft", "known_error": "In our tests on 74 crystals, 83 quadrupole couplings of various elements lay typically 10% from the measured ones, and within 25% four times in five, though small ones can be far off."}, "notes": ["The gradients are for atoms at rest. Vzz is the tensor's principal value of largest size. A coupling is the size of eQVzz/h, for the isotope's tabulated quadrupole moment Q (Stone, IAEA, INDC(NDS)-0833, 2021). A site's number counts its element's sites in the structure's order.", "Spin–orbit coupling is left out, which can move the gradients at and beside I. In our tests it moved some heavy elements' by next to nothing, and Bi's in Bi₂Se₃ by over half.", "The remaining notes are on the crystal's structure and ground state.", "The gap in r²SCAN is typically 20 to 30% too narrow, by our tests.", "With spin–orbit coupling a gap in r²SCAN is usually too narrow, so it needn't be nearer the real one than the gap without."], "caution": "The crystal's structure or ground state is in some doubt; see the notes after the results.", "structure": {"cell": {"a": 9.455, "b": 9.275, "c": 8.887, "beta": 111.42}, "sites": [["Ba", "4e", 0.1588, 0.1923, 0.0398], ["Ba", "4e", 0.2492, 0.6724, 0.9503], ["P", "4e", 0.0374, 0.5559, 0.2376], ["O", "4e", 0.0654, 0.1023, 0.7064], ["O", "4e", 0.0954, 0.5828, 0.4225], ["O", "4e", 0.1166, 0.6658, 0.1644], ["O", "4e", 0.1368, 0.0843, 0.3326], ["I", "4e", 0.4956, 0.0788, 0.7559]], "relaxed_in": "r²SCAN", "starting_structure": "a calculated one from the Materials Project"}, "values": {"sites": {"Ba1": {"Vzz_1e21_V_per_m2": 10.7, "asymmetry": 0.43, "isotope": "137Ba", "quadrupole_coupling_size_MHz": 60.8, "highest_NQR_line_MHz": 31.4}, "Ba2": {"Vzz_1e21_V_per_m2": -6.47, "asymmetry": 0.68, "isotope": "137Ba", "quadrupole_coupling_size_MHz": 36.9, "highest_NQR_line_MHz": 19.9}, "P": {"Vzz_1e21_V_per_m2": -1.13, "asymmetry": 0.27}, "O1": {"Vzz_1e21_V_per_m2": 7.57, "asymmetry": 0.01, "isotope": "17O", "quadrupole_coupling_size_MHz": 4.68, "highest_NQR_line_MHz": 1.4}, "O2": {"Vzz_1e21_V_per_m2": 7.39, "asymmetry": 0.12, "isotope": "17O", "quadrupole_coupling_size_MHz": 4.58, "highest_NQR_line_MHz": 1.37}, "O3": {"Vzz_1e21_V_per_m2": 7.73, "asymmetry": 0.04, "isotope": "17O", "quadrupole_coupling_size_MHz": 4.79, "highest_NQR_line_MHz": 1.44}, "O4": {"Vzz_1e21_V_per_m2": 7.59, "asymmetry": 0.14, "isotope": "17O", "quadrupole_coupling_size_MHz": 4.7, "highest_NQR_line_MHz": 1.4}, "I": {"Vzz_1e21_V_per_m2": -3.01, "asymmetry": 0.8, "Vzz_axis": "at 13° to its shortest bond (to Ba)", "isotope": "127I", "quadrupole_coupling_size_MHz": 50.1, "highest_NQR_line_MHz": 13.7}}}, "ground_state": {"method": "r²SCAN", "program": "dft", "energy_above_hull_meV_per_atom": 0, "magnetic_order": "none"}, "notes_on_the_results": {"notes": ["By Löwdin's projections, I's p orbital along the axis of Vzz holds 1.83 electrons, and the two across it 1.80 each on average. These counts move charge from anions to cations, so they compare only between sites with like neighbours, and to about 0.03 electron. In our tests an imbalance of under 0.2 electron followed the gradient poorly.", "The remaining notes are on the crystal's structure and ground state.", "The ground state's band edges weren't searched for again with spin–orbit coupling, so its gap with that may be too wide."]}, "run_times": {"this_property": ["r²SCAN single point with electric field gradients (32 atoms, 48 k-points): 19 s on 16 vCPUs (Intel Xeon).", "r²SCAN single point (32 atoms, 48 k-points): 31 s on 16 vCPUs (AMD EPYC).", "Together these used 13 vCPU-minutes."]}}